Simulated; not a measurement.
{"formula": "TiCoSb", "space_group": "F-43m", "property": "point defect", "of": {"defect": "Sb vacancy"}, "method": {"name": "HSE06 supercell at one k-point, with the atoms held where r²SCAN left them after a search in PBEsol, and corrected for its size", "program": "VASP 6.6.1, with our DFT code for the band gap and the permittivities, and pydefect 0.10.1 for the correction", "known_error": "This sort of defect wasn't checked systematically, but donors' levels deeper than 0.1 eV were 0.3 eV from measured ones on average, and anion vacancies' 0.5 eV."}, "notes": ["Each charge's spin was chosen in PBEsol, at a k-point that splits degenerate levels, so a higher one may be the true one.", "HSE06 may make the gap of a non-magnetic compound of Co far too wide, as it does pyrite's by over 1 eV, so levels may lie nearer one edge or both than is given.", "The remaining notes are on the crystal's structure and ground state.", "The gap in r²SCAN is typically 20 to 30% too narrow, by our tests."], "structure": {"cell": {"a": 5.853}, "sites": [["Ti", "4a", 0, 0, 0], ["Co", "4c", 0.25, 0.25, 0.25], ["Sb", "4b", 0.5, 0.5, 0.5]], "relaxed_in": "r²SCAN", "starting_structure": "a calculated one from the Materials Project"}, "values": {"host_band_gap_eV": 1.41}, "ground_state": {"method": "r²SCAN", "program": "our DFT code", "energy_above_hull_meV_per_atom": 0, "magnetic_order": "none"}, "notes_on_the_results": {"notes": ["Charges from +3 to −3 were calculated, in a supercell of 48 atoms whose images lie 10.1 Å apart. There, at one mean-value k-point, away from Γ, VASP relaxed 17 defect structures with PBEsol, and then, with r²SCAN, the best at each charge that the defect held. A relaxation stops, often at its first step in the second functional, once it is predicted to gain under 4 meV more in the first or 8 meV in the second, and that gain is counted. One that runs out of steps may have up to 50 meV left. The size correction (after Kumagai and Oba) uses a static permittivity of 29.", "VASP then ran HSE06 on four of the defect's structures and on the perfect cell, with the atoms held. Those are the states that were stable in r²SCAN or might become so, and the hybrid hasn't tested any other charge. The valence-band top is the perfect cell's highest level, moved by r²SCAN's step from its k-point to the true top, and the gap of 1.4 eV is HSE06's by our DFT code. These values leave out spin–orbit coupling, which narrows the ground state's gap by 0.02 eV.", "As the Fermi level rises through the gap, the defect's charge seems to go from +1 to −1, then −2, then −3. (+1/−1) isn't settled: at a charge of 0, a further hole may well be held like the one before it, but this method can't show by how much. Whatever that state's energy, the charges +1 and −1 cross 0.40 eV above the valence-band top and 1.01 eV below the conduction-band bottom, so the acceptor level is at least that deep. The charge of +1 may not be stable at all, since the state at a charge of 0 may lie lower. (−1/−2) isn't settled, and came out 0.82 eV above the valence-band top and 0.59 eV below the conduction-band bottom. (−2/−3) isn't settled, and came out 1.35 eV above the valence-band top and 0.05 eV below the conduction-band bottom.", "Counting from the valence-band top, the study from r²SCAN's energies, in the same gap, has (+1/−1) unsettled at 0.77 eV; (−1/−2) at 0.92 eV; (−2/−3) at 1.23 eV. Not all of that study's levels are settled.", "At a charge of +1, its 4 nearest Co (at first 2.53 Å away) move about 0.05 Å inwards, and its 6 nearest Ti (at first 2.93 Å away) move about 0.05 Å outwards. At a charge of −1, with two unpaired electrons, its 4 nearest Co (at first 2.53 Å away) move by under 0.05 Å on average, and its 6 nearest Ti (at first 2.93 Å away) move about 0.05 Å inwards. At a charge of −2, with three unpaired electrons, its 4 nearest Co (at first 2.53 Å away) move about 0.05 Å outwards, and its 6 nearest Ti (at first 2.93 Å away) move about 0.1 Å inwards. At a charge of −3, with two unpaired electrons, its 4 nearest Co (at first 2.53 Å away) move about 0.05 Å outwards, and its 6 nearest Ti (at first 2.93 Å away) move about 0.15 Å inwards.", "At a charge of −1, −2 and −3 the host's own atoms have taken moments in the hybrid, which the runs without spin lack. That can make it far too stable, so these levels and energies can't be trusted. This method has missed carriers that trap themselves on low-spin Co in its oxides, so it may miss one on Co here, and a level near a band edge may in truth be deeper. That near the conduction-band bottom, and at so high a charge, (−2/−3) may not lie in the gap at all, given the error of the correction for the cell's size."]}, "run_times": {"this_property": ["Our DFT code, r²SCAN single point (3 atoms, 6×6×6 k-mesh): 4 s on 4 vCPUs (Intel Xeon 6975P-C).", "Our DFT code, HSE06 single point with band energies (3 atoms, 7×7×7 k-mesh, bands at 5 k-points): 44 s on 16 vCPUs (AMD EPYC).", "Our DFT code, r²SCAN single point with band energies (3 atoms, 7×7×7 k-mesh, bands at 4 k-points): 5 s on 4 vCPUs (AMD EPYC).", "Our DFT code, r²SCAN DFPT Γ-point phonons, permittivity and Born charges with their ground state (3 atoms, 7×7×7 k-mesh, further k-points of its own for the field's response): 8 s on 4 vCPUs (AMD EPYC).", "pydefect, finite-size charge corrections, 23 runs: 2 to 4 s each on 4 vCPUs, summing to 61 s.", "Its runs, timed or not, include those on the perfect crystal, and the semilocal search for the defect's structures."]}}